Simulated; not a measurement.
{"series": "X–H → bare X + H in a nearby bond, in a cell of charge +1 (X is the site's own atom), at the dangling bond that H111 leaves in a stack of SiO₂ on Si(001) (model 3), and in stacks of the same bonding, by the channel's share of Ge", "what_changes": "the channel's share of Ge", "about": "These values are gathered from the members' own records, and the series may have further members that aren't given here. A pair of members is compared in the methods that have both. The methods disagree on it if two put it in opposite orders, each by more than any stated margin, and it's otherwise too close to tell if one is within that margin. Signs are counted likewise. A percentage is null where the mean size is within the margin. Agreement between methods doesn't show that they're right.", "quantities": [{"quantity": "the reverse barrier, in eV", "methods_and_checks": [{"for": ["0%: a dangling bond on Si, backed by two Si and one O, with Si"], "about": "Plane-wave PAW DFT, with waves that fade out about a cutoff of 510 eV and end at 561, the one k-point (¼, ¼, ¼) and 0.01 eV of Gaussian smearing. A learned potential proposed each route, and r²SCAN and HSE06 each relaxed its ends and its elastic band, unless a member's note says otherwise. The other hybrids are single points on HSE06's path, and the other functionals on r²SCAN's. Each member has its own lowest route, so the partner atoms can differ, as well as what the series changes. A route has a start and an end. Each is this route's own local minimum, with the reactants or the products side by side, and their lowest form can lie well under it. Against 10 measured activation energies of H₂'s reaction with dangling bonds and of the H's loss, with zero-point terms, HSE06 was 0.35 eV off on average (16% of their size). That missed our marks, but beat predicting no change between like cases. The others' mean misses were: HISS 0.36 eV (17%), r²SCAN 0.39 eV (18%). At the Si and Ge of a channel, its barriers counted from H₂ in the gas were on average 0.33 eV too low (21%), and its energies to free an H atom 0.48 eV too high (18%). Some of the measured barriers count from H₂ dissolved in the oxide, which could move that first error by 0.1 eV (6%) either way. Those are all in Si, SiGe, SiC or SiO₂, and no other material's, passivant's or step's energy was checked. For SiO₂ on Si(001) (model 3), the HSE06 barrier for holes from Si into amorphous SiO₂, as a mean over its interfaces, is 0.69 eV (15%) under the median of 4 laboratories' measurements. For SiO₂ on Si(001) (model 3), the HSE06 barrier for electrons from the valence edge of Si into amorphous SiO₂, as a mean over its interfaces, is 0.55 eV (13%) under the median of 2 laboratories' measurements. On SiO₂ on Si(001) (model 3): The disorder of so small a cell leaves a built-in field of about 0.5 V/nm in the film, in HSE06, which shifts its levels with depth."}, {"for": ["25%: a dangling bond on Si, backed by two Si and one O, with Si₀.₇₅Ge₀.₂₅"], "about": "Plane-wave PAW DFT, with waves that fade out about a cutoff of 510 eV and end at 561, the one k-point (¼, ¼, ¼) and 0.01 eV of Gaussian smearing. A learned potential proposed each route, and r²SCAN and HSE06 each relaxed its ends and its elastic band, unless a member's note says otherwise. The other hybrids are single points on HSE06's path, and the other functionals on r²SCAN's. Each member has its own lowest route, so the partner atoms can differ, as well as what the series changes. A route has a start and an end. Each is this route's own local minimum, with the reactants or the products side by side, and their lowest form can lie well under it. Against 10 measured activation energies of H₂'s reaction with dangling bonds and of the H's loss, with zero-point terms, HSE06 was 0.35 eV off on average (16% of their size). That missed our marks, but beat predicting no change between like cases. The others' mean misses were: HISS 0.36 eV (17%), r²SCAN 0.39 eV (18%). At the Si and Ge of a channel, its barriers counted from H₂ in the gas were on average 0.33 eV too low (21%), and its energies to free an H atom 0.48 eV too high (18%). Some of the measured barriers count from H₂ dissolved in the oxide, which could move that first error by 0.1 eV (6%) either way. Those are all in Si, SiGe, SiC or SiO₂, and no other material's, passivant's or step's energy was checked. On SiO₂ on strained Si₀.₇₅Ge₀.₂₅(001): The disorder of so small a cell leaves a built-in field of about 0.5 V/nm in the film, in HSE06, which shifts its levels with depth. The alloy's order has two planes of pure Si and two of half Ge in turn, which a trend with depth will follow. The three planes beside interface 2 have no Ge."}, {"for": ["50%: a dangling bond on Si, backed by one Ge, one O and one Si, with Si₀.₅Ge₀.₅"], "about": "Plane-wave PAW DFT, with waves that fade out about a cutoff of 510 eV and end at 561, the one k-point (¼, ¼, ¼) and 0.01 eV of Gaussian smearing. A learned potential proposed each route, and r²SCAN and HSE06 each relaxed its ends and its elastic band, unless a member's note says otherwise. The other hybrids are single points on HSE06's path, and the other functionals on r²SCAN's. Each member has its own lowest route, so the partner atoms can differ, as well as what the series changes. A route has a start and an end. Each is this route's own local minimum, with the reactants or the products side by side, and their lowest form can lie well under it. Against 10 measured activation energies of H₂'s reaction with dangling bonds and of the H's loss, with zero-point terms, HSE06 was 0.35 eV off on average (16% of their size). That missed our marks, but beat predicting no change between like cases. The others' mean misses were: HISS 0.36 eV (17%), r²SCAN 0.39 eV (18%). At the Si and Ge of a channel, its barriers counted from H₂ in the gas were on average 0.33 eV too low (21%), and its energies to free an H atom 0.48 eV too high (18%). Some of the measured barriers count from H₂ dissolved in the oxide, which could move that first error by 0.1 eV (6%) either way. Those are all in Si, SiGe, SiC or SiO₂, and no other material's, passivant's or step's energy was checked. For SiO₂ on strained Si₀.₅Ge₀.₅(001), the HSE06 barrier for electrons from Si₀.₅Ge₀.₅ into amorphous SiO₂, as a mean over its interfaces, is 0.70 eV (23%) under one laboratory's measurement. On SiO₂ on strained Si₀.₅Ge₀.₅(001): The disorder of so small a cell leaves a built-in field of about 0.5 V/nm in the film, in HSE06, which shifts its levels with depth."}], "members": [{"member": "0%: a dangling bond on Si, backed by two Si and one O, with Si", "HSE06": 0.73, "HISS": 0.86, "r²SCAN": 0.71}, {"member": "25%: a dangling bond on Si, backed by two Si and one O, with Si₀.₇₅Ge₀.₂₅", "HSE06": 0.74, "HISS": 0.86, "r²SCAN": 0.71}, {"member": "50%: a dangling bond on Si, backed by one Ge, one O and one Si, with Si₀.₅Ge₀.₅", "note": "In r²SCAN another route's end, with the products placed otherwise, lies 0.43 eV under this one's, so the barrier from there is that much higher.", "HSE06": 0.22, "HISS": 0.32, "r²SCAN": 0.21}], "agreement": {"margin": 0.05, "all methods": {"on_each_member's_sign": {"agree": 3, "disagree": 0}, "on_each_pair's_order": {"agree": 2, "disagree": 0, "too_close_to_tell": 1}}, "HISS against HSE06": {"on_each_member's_sign": {"agree": 3, "disagree": 0}, "on_each_pair's_order": {"agree": 2, "disagree": 0, "too_close_to_tell": 1}, "mean_difference": 0.117, "mean_absolute_difference_as_percent_of_the_mean_size": 20.7, "mean_absolute_difference_in_changes_between_members_as_percent_of_their_mean_size": 5.8}, "r²SCAN against HSE06": {"on_each_member's_sign": {"agree": 3, "disagree": 0}, "on_each_pair's_order": {"agree": 2, "disagree": 0, "too_close_to_tell": 1}, "mean_difference": -0.02, "mean_absolute_difference_as_percent_of_the_mean_size": 3.6, "mean_absolute_difference_in_changes_between_members_as_percent_of_their_mean_size": 3.8}}}, {"quantity": "the top's height over the separated reactants, with the site neutral, any molecule in the gas and any carrier at the band edge of the material that each member names, in eV", "methods_and_checks": [{"for": ["0%: a dangling bond on Si, backed by two Si and one O, with Si"], "about": "Plane-wave PAW DFT, with waves that fade out about a cutoff of 510 eV and end at 561, the one k-point (¼, ¼, ¼) and 0.01 eV of Gaussian smearing. A learned potential proposed each route, and r²SCAN and HSE06 each relaxed its ends and its elastic band, unless a member's note says otherwise. The other hybrids are single points on HSE06's path, and the other functionals on r²SCAN's. Each member has its own lowest route, so the partner atoms can differ, as well as what the series changes. A route has a start and an end. Each is this route's own local minimum, with the reactants or the products side by side, and their lowest form can lie well under it. Against 10 measured activation energies of H₂'s reaction with dangling bonds and of the H's loss, with zero-point terms, HSE06 was 0.35 eV off on average (16% of their size). That missed our marks, but beat predicting no change between like cases. The others' mean misses were: HISS 0.36 eV (17%), r²SCAN 0.39 eV (18%). At the Si and Ge of a channel, its barriers counted from H₂ in the gas were on average 0.33 eV too low (21%), and its energies to free an H atom 0.48 eV too high (18%). Some of the measured barriers count from H₂ dissolved in the oxide, which could move that first error by 0.1 eV (6%) either way. Those are all in Si, SiGe, SiC or SiO₂, and no other material's, passivant's or step's energy was checked. For SiO₂ on Si(001) (model 3), the HSE06 barrier for holes from Si into amorphous SiO₂, as a mean over its interfaces, is 0.69 eV (15%) under the median of 4 laboratories' measurements. For SiO₂ on Si(001) (model 3), the HSE06 barrier for electrons from the valence edge of Si into amorphous SiO₂, as a mean over its interfaces, is 0.55 eV (13%) under the median of 2 laboratories' measurements. On SiO₂ on Si(001) (model 3): The disorder of so small a cell leaves a built-in field of about 0.5 V/nm in the film, in HSE06, which shifts its levels with depth."}, {"for": ["25%: a dangling bond on Si, backed by two Si and one O, with Si₀.₇₅Ge₀.₂₅"], "about": "Plane-wave PAW DFT, with waves that fade out about a cutoff of 510 eV and end at 561, the one k-point (¼, ¼, ¼) and 0.01 eV of Gaussian smearing. A learned potential proposed each route, and r²SCAN and HSE06 each relaxed its ends and its elastic band, unless a member's note says otherwise. The other hybrids are single points on HSE06's path, and the other functionals on r²SCAN's. Each member has its own lowest route, so the partner atoms can differ, as well as what the series changes. A route has a start and an end. Each is this route's own local minimum, with the reactants or the products side by side, and their lowest form can lie well under it. Against 10 measured activation energies of H₂'s reaction with dangling bonds and of the H's loss, with zero-point terms, HSE06 was 0.35 eV off on average (16% of their size). That missed our marks, but beat predicting no change between like cases. The others' mean misses were: HISS 0.36 eV (17%), r²SCAN 0.39 eV (18%). At the Si and Ge of a channel, its barriers counted from H₂ in the gas were on average 0.33 eV too low (21%), and its energies to free an H atom 0.48 eV too high (18%). Some of the measured barriers count from H₂ dissolved in the oxide, which could move that first error by 0.1 eV (6%) either way. Those are all in Si, SiGe, SiC or SiO₂, and no other material's, passivant's or step's energy was checked. On SiO₂ on strained Si₀.₇₅Ge₀.₂₅(001): The disorder of so small a cell leaves a built-in field of about 0.5 V/nm in the film, in HSE06, which shifts its levels with depth. The alloy's order has two planes of pure Si and two of half Ge in turn, which a trend with depth will follow. The three planes beside interface 2 have no Ge."}, {"for": ["50%: a dangling bond on Si, backed by one Ge, one O and one Si, with Si₀.₅Ge₀.₅"], "about": "Plane-wave PAW DFT, with waves that fade out about a cutoff of 510 eV and end at 561, the one k-point (¼, ¼, ¼) and 0.01 eV of Gaussian smearing. A learned potential proposed each route, and r²SCAN and HSE06 each relaxed its ends and its elastic band, unless a member's note says otherwise. The other hybrids are single points on HSE06's path, and the other functionals on r²SCAN's. Each member has its own lowest route, so the partner atoms can differ, as well as what the series changes. A route has a start and an end. Each is this route's own local minimum, with the reactants or the products side by side, and their lowest form can lie well under it. Against 10 measured activation energies of H₂'s reaction with dangling bonds and of the H's loss, with zero-point terms, HSE06 was 0.35 eV off on average (16% of their size). That missed our marks, but beat predicting no change between like cases. The others' mean misses were: HISS 0.36 eV (17%), r²SCAN 0.39 eV (18%). At the Si and Ge of a channel, its barriers counted from H₂ in the gas were on average 0.33 eV too low (21%), and its energies to free an H atom 0.48 eV too high (18%). Some of the measured barriers count from H₂ dissolved in the oxide, which could move that first error by 0.1 eV (6%) either way. Those are all in Si, SiGe, SiC or SiO₂, and no other material's, passivant's or step's energy was checked. For SiO₂ on strained Si₀.₅Ge₀.₅(001), the HSE06 barrier for electrons from Si₀.₅Ge₀.₅ into amorphous SiO₂, as a mean over its interfaces, is 0.70 eV (23%) under one laboratory's measurement. On SiO₂ on strained Si₀.₅Ge₀.₅(001): The disorder of so small a cell leaves a built-in field of about 0.5 V/nm in the film, in HSE06, which shifts its levels with depth."}], "members": [{"member": "0%: a dangling bond on Si, backed by two Si and one O, with Si", "HSE06": 2.34, "HISS": 2.36, "r²SCAN": 2.46}, {"member": "25%: a dangling bond on Si, backed by two Si and one O, with Si₀.₇₅Ge₀.₂₅", "HSE06": 2.57, "HISS": 2.6, "r²SCAN": 2.66}, {"member": "50%: a dangling bond on Si, backed by one Ge, one O and one Si, with Si₀.₅Ge₀.₅", "note": "In r²SCAN another route's end, with the products placed otherwise, lies 0.43 eV under this one's, so the barrier from there is that much higher.", "HSE06": 2.66, "HISS": 2.76, "r²SCAN": 2.82}], "agreement": {"margin": 0.05, "all methods": {"on_each_member's_sign": {"agree": 3, "disagree": 0}, "on_each_pair's_order": {"agree": 3, "disagree": 0}}, "HISS against HSE06": {"on_each_member's_sign": {"agree": 3, "disagree": 0}, "on_each_pair's_order": {"agree": 3, "disagree": 0}, "mean_difference": 0.05, "mean_absolute_difference_as_percent_of_the_mean_size": 2.0, "mean_absolute_difference_in_changes_between_members_as_percent_of_their_mean_size": 25.0}, "r²SCAN against HSE06": {"on_each_member's_sign": {"agree": 3, "disagree": 0}, "on_each_pair's_order": {"agree": 3, "disagree": 0}, "mean_difference": 0.123, "mean_absolute_difference_as_percent_of_the_mean_size": 4.9, "mean_absolute_difference_in_changes_between_members_as_percent_of_their_mean_size": 21.9}}}]}